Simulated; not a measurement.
{"formula": "InBr", "space_group": "Cmcm", "property": "a structure, formation energy and energy above competing phases from up to four learned potentials", "method": {"name": "a look by learned potentials, starting from the crystal as relaxed in r²SCAN+rVV10", "program": "UPET 0.3.1; MACE 0.3.16; ASE 3.30", "run_in": "the learned potential PET-MAD", "as_run": ["Learned potentials relaxed the crystal again, with its symmetry kept, so the structure and all values here come from their relaxations and not from DFT's. They give no moments and no gap. This is PET-MAD's structure."], "in_general": "Up to four learned potentials, and not DFT, relax the crystal, its elements and its likeliest competing phases: PET-MAD 1.6 and PET-OMATPES, which learned r²SCAN, and PET-OMat and MACE-MPA-0, which learned PBE. The first that suits it gives the values. None has dispersion or tells magnetic orders apart. For nine in ten dense, nonmagnetic crystals, volume was within 1% of r²SCAN's, and energy above competing phases within 25 meV per atom. ASE relaxes each structure, and our own scripts compare their energies. A gas is taken as a solid, with a fixed correction to r²SCAN's gas in the potentials that learned that functional.", "caveats": ["This crystal's bonds form no network in three dimensions. If its parts are held together only weakly, the volume can be far off, since the energy then changes little with the gaps between them and no potential has dispersion."]}, "notes": ["potential | learned from | space group | volume (Å³ per atom) | formation energy (eV per atom) | height above the lowest mixture (meV per atom) | height above the formula's lowest other listed structure (meV per atom)", "This crystal's bonds form no network in three dimensions. If its parts are held together only weakly, the volume can be far off, since the energy then changes little with the gaps between them and no potential has dispersion.", "Fixed settings of the potentials' relaxations of a crystal and its competing phases, unless a run says otherwise: BFGS moves the atoms and the cell together, in steps of up to 0.15 Å, until the forces are under 0.003 eV/Å or ten energies in a row lie within 0.04 meV per atom. It stops after 300 steps, or fewer in a cell of over 20 atoms, and has then settled only if its energy moved by under 2 meV per atom in the last fifth of those steps."], "values": {"volume_in_a_learned_potential_at_its_own_relaxed_structure_in_Å³_per_atom": 32.49, "formation_energy_in_a_learned_potential_at_its_own_relaxed_structures_in_eV_per_atom": -0.765, "energy_above_competing_phases_in_a_learned_potential_at_its_own_relaxed_structures_in_meV_per_atom": -29}, "structure": {"cell": {"a": 4.515, "b": 12.204, "c": 4.516}, "sites": [["In", "4c", 0, 0.1041, 0.25], ["Br", "4c", 0, 0.3482, 0.25]], "relaxed_in": "r²SCAN+rVV10", "starting_structure": "a measured one from the Crystallography Open Database"}, "notes_on_the_results": {"notes": ["Learned potentials relaxed the crystal again, with its symmetry kept, so the structure and all values here come from their relaxations and not from DFT's. They give no moments and no gap. This is PET-MAD's structure.", "Relaxed InBr: space group Cmcm, 4 atoms in the primitive cell, 32.49 Å³ per atom, 4.98 g/cm³", "{\"group\": \"Cmcm\", \"cell\": {\"a\": 4.583, \"b\": 12.449, \"c\": 4.555}, \"sites\": [[\"In\", \"4c\", 0, 0.1074, 0.25], [\"Br\", \"4c\", 0, 0.3486, 0.25]]}", "Neighbours: In has 5 Br (1 at 3.00 and 4 at 3.28 Å) and 2 In at 3.51 Å. Br has 5 In (1 at 3.00 and 4 at 3.28 Å).", "The strongest bonds, judged by their lengths, form layers, and the shortest contact between those is In–In at 3.51 Å.", "PET-MAD | r²SCAN | Cmcm | 32.49 | −0.765 | −29 | −46", "PET-OMATPES | r²SCAN | Cmcm | 32.83 | −0.772 | −25 | −60", "PET-OMat | PBE | Cmcm | 34.14 | −0.697 | −44 | −50", "MACE-MPA-0 | PBE | Cmcm | 34.86 | −0.684 | −43 | −45", "Each potential's energies are on its own scale. It relaxed the elements too, and the listed phases that were likeliest to compete: 4 compounds of other formulas and one other structure of this formula. In PET-MAD the energy above these competing phases is −29 meV per atom, which is the height above the mixture.", "In PET-MAD, PET-OMATPES and PET-OMat, the lowest mixture is 89% In₇Br₉ (from the Materials Project, space group Pa-3) and 11% elemental In (space group I4/mmm), by atoms. In MACE-MPA-0, it is 86% In₅Br₇ (space group C2/c, relaxed from Cc) and 14% elemental In (space group Fm-3m, relaxed from I4/mmm), by atoms. In each potential, the formula's lowest other listed structure is InBr (structure by analogy, space group Pm-3m).", "Relaxing the crystal took 15 steps in PET-MAD, 18 steps in PET-OMATPES (from PET-MAD's result), 18 steps in PET-OMat and 19 steps in MACE-MPA-0."]}, "run_times": {"this_calculation": ["The learned potentials MACE-MPA-0, PET-MAD, PET-OMat and PET-OMATPES, relaxation in each, 10 runs: from 15 s (4 atoms) to 2.2 min (96 atoms) on 4 vCPUs, summing to 7.5 min."]}}